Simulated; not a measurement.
{"series": "A free film of antipolar orthorhombic (Pbca) ZrO2 with (100) faces, 6 layers of cations thick, at its crystal's own lattice, bare", "what_changes": "the cell, in which a larger one allows more reconstructions", "about": "These values are gathered from the members' own records, and the series may have further members that aren't given here. A pair of members is compared in the methods that have both. The methods disagree on it if two put it in opposite orders, each by more than any stated margin, and it's otherwise too close to tell if one is within that margin. Signs are counted likewise. A percentage is null where the mean size is within the margin. Agreement between methods doesn't show that they're right.", "quantities": [{"quantity": "the mean surface energy of its two faces, in J/m²", "methods_and_checks": ["Single points, in VASP unless another code is named, on r²SCAN+rVV10 structures that the learned potential PET-MAD searched, at 0 K with static nuclei. One-shot HSE06 is HSE06's energy and levels on r²SCAN+rVV10's orbitals, without self-consistency. r²SCAN+rVV10's bare surface energies, as means over Wulff shapes, against 17 measured on oxides, nearly all by calorimetry on powders: 28% off on average (our mark is 25%), and 7 are too large in size; the changes between them are 79% off (mark 50%), and 37 of 49 go the right way. This missed our marks. The measurements disagree too: monoclinic ZrO2 has 3.45 J/m² by its heat of solution (Radha et al., 2009), and 1.93 by that of adsorbing water (Drazin and Castro, 2015). r²SCAN+rVV10's shifts of the outer atoms, against 18 from diffraction on TiO2, Al2O3, MgO and ZnO: 64% off on average (our mark is 40%), and 12 are too large in size; 16 of 18 have the right sign. This missed our marks. A search with twice the effort, from another seed, found a lower form, by over 0.02 J/m², in 0 of 40 bare films that keep their phase. The largest gain was 0.00 J/m², or 0% of their mean surface energy. The records give the forms so found, but a film with no such start may have missed as much."], "members": [{"member": "1×1", "note": "A film that we count as having left this phase is 0.33 J/m² lower in r²SCAN+rVV10. Any faces with which it leaves its phase are passed over, so its faces needn't be those that it has at other thicknesses.", "r²SCAN+rVV10": 2.118, "r²SCAN": 1.878, "PBEsol": 1.726, "LDA": 1.949, "one-shot HSE06": 1.755, "HSE06": 1.752}, {"member": "1×2", "note": "A film that we count as having left this phase is 0.24 J/m² lower in r²SCAN+rVV10. Any faces with which it leaves its phase are passed over, so its faces needn't be those that it has at other thicknesses. It may be partway to the polar orthorhombic (Pca2₁) phase, whose crystal, turned and evenly strained, fits its middle better than its own does: the atoms are a root-mean-square 0.23 Å off, against 0.28. It lies on another cut of the crystal than the one that breaks the fewest bonds, on which it ended higher or left its phase. Like films may lie on either cut, and a difference between them can be mainly due to that. Though it passes our marks, it may lie between the polar and antipolar phases, so its energy and stress aren't counted as its faces' own."}, {"member": "2×1", "note": "It isn't the lowest form, as in the face's smallest cell a film that we count as having left this phase lies 0.21 J/m² lower in r²SCAN+rVV10.", "r²SCAN+rVV10": 2.005, "r²SCAN": 1.747, "PBEsol": 1.645, "LDA": 1.913, "one-shot HSE06": 1.624, "HSE06": 1.621}], "agreement": {"margin": 0.02, "all methods": {"on_each_member's_sign": {"agree": 2, "disagree": 0}, "on_each_pair's_order": {"agree": 1, "disagree": 0}}, "r²SCAN against r²SCAN+rVV10": {"on_each_member's_sign": {"agree": 2, "disagree": 0}, "on_each_pair's_order": {"agree": 1, "disagree": 0}, "mean_difference": -0.249, "mean_absolute_difference_as_percent_of_the_mean_size": 12.1, "mean_absolute_difference_in_changes_between_members_as_percent_of_their_mean_size": 15.9}, "PBEsol against r²SCAN+rVV10": {"on_each_member's_sign": {"agree": 2, "disagree": 0}, "on_each_pair's_order": {"agree": 1, "disagree": 0}, "mean_difference": -0.376, "mean_absolute_difference_as_percent_of_the_mean_size": 18.2, "mean_absolute_difference_in_changes_between_members_as_percent_of_their_mean_size": 28.3}, "LDA against r²SCAN+rVV10": {"on_each_member's_sign": {"agree": 2, "disagree": 0}, "on_each_pair's_order": {"agree": 1, "disagree": 0}, "mean_difference": -0.13, "mean_absolute_difference_as_percent_of_the_mean_size": 6.3, "mean_absolute_difference_in_changes_between_members_as_percent_of_their_mean_size": 68.1}, "one-shot HSE06 against r²SCAN+rVV10": {"on_each_member's_sign": {"agree": 2, "disagree": 0}, "on_each_pair's_order": {"agree": 1, "disagree": 0}, "mean_difference": -0.372, "mean_absolute_difference_as_percent_of_the_mean_size": 18.0, "mean_absolute_difference_in_changes_between_members_as_percent_of_their_mean_size": 15.9}, "HSE06 against r²SCAN+rVV10": {"on_each_member's_sign": {"agree": 2, "disagree": 0}, "on_each_pair's_order": {"agree": 1, "disagree": 0}, "mean_difference": -0.375, "mean_absolute_difference_as_percent_of_the_mean_size": 18.2, "mean_absolute_difference_in_changes_between_members_as_percent_of_their_mean_size": 15.9}}}, {"quantity": "the film's energy over the compound's usual crystal, in meV per cation", "methods_and_checks": ["Single points, in VASP unless another code is named, on r²SCAN+rVV10 structures that the learned potential PET-MAD searched, at 0 K with static nuclei. One-shot HSE06 is HSE06's energy and levels on r²SCAN+rVV10's orbitals, without self-consistency. r²SCAN+rVV10's bare surface energies, as means over Wulff shapes, against 17 measured on oxides, nearly all by calorimetry on powders: 28% off on average (our mark is 25%), and 7 are too large in size; the changes between them are 79% off (mark 50%), and 37 of 49 go the right way. This missed our marks. The measurements disagree too: monoclinic ZrO2 has 3.45 J/m² by its heat of solution (Radha et al., 2009), and 1.93 by that of adsorbing water (Drazin and Castro, 2015). r²SCAN+rVV10's shifts of the outer atoms, against 18 from diffraction on TiO2, Al2O3, MgO and ZnO: 64% off on average (our mark is 40%), and 12 are too large in size; 16 of 18 have the right sign. This missed our marks. A search with twice the effort, from another seed, found a lower form, by over 0.02 J/m², in 0 of 40 bare films that keep their phase. The largest gain was 0.00 J/m², or 0% of their mean surface energy. The records give the forms so found, but a film with no such start may have missed as much."], "members": [{"member": "1×1", "note": "A film that we count as having left this phase is 0.33 J/m² lower in r²SCAN+rVV10. Any faces with which it leaves its phase are passed over, so its faces needn't be those that it has at other thicknesses.", "r²SCAN+rVV10": 610.7, "r²SCAN": 562.6, "PBEsol": 521.5, "LDA": 569.0, "one-shot HSE06": 543.1, "HSE06": 542.8}, {"member": "1×2", "note": "A film that we count as having left this phase is 0.24 J/m² lower in r²SCAN+rVV10. Any faces with which it leaves its phase are passed over, so its faces needn't be those that it has at other thicknesses. It may be partway to the polar orthorhombic (Pca2₁) phase, whose crystal, turned and evenly strained, fits its middle better than its own does: the atoms are a root-mean-square 0.23 Å off, against 0.28. It lies on another cut of the crystal than the one that breaks the fewest bonds, on which it ended higher or left its phase. Like films may lie on either cut, and a difference between them can be mainly due to that. Though it passes our marks, it may lie between the polar and antipolar phases, so its energy and stress aren't counted as its faces' own.", "r²SCAN+rVV10": 590.6, "r²SCAN": 530.9, "PBEsol": 502.8, "LDA": 570.0, "one-shot HSE06": 500.1, "HSE06": 499.6}, {"member": "2×1", "note": "It isn't the lowest form, as in the face's smallest cell a film that we count as having left this phase lies 0.21 J/m² lower in r²SCAN+rVV10.", "r²SCAN+rVV10": 579.1, "r²SCAN": 526.2, "PBEsol": 498.9, "LDA": 558.9, "one-shot HSE06": 506.7, "HSE06": 506.5}], "agreement": {"margin": 3.0, "all methods": {"on_each_member's_sign": {"agree": 3, "disagree": 0}, "on_each_pair's_order": {"agree": 1, "disagree": 1, "too_close_to_tell": 1}}, "r²SCAN against r²SCAN+rVV10": {"on_each_member's_sign": {"agree": 3, "disagree": 0}, "on_each_pair's_order": {"agree": 3, "disagree": 0}, "mean_difference": -53.6, "mean_absolute_difference_as_percent_of_the_mean_size": 9.0, "mean_absolute_difference_in_changes_between_members_as_percent_of_their_mean_size": 36.7}, "PBEsol against r²SCAN+rVV10": {"on_each_member's_sign": {"agree": 3, "disagree": 0}, "on_each_pair's_order": {"agree": 3, "disagree": 0}, "mean_difference": -85.7, "mean_absolute_difference_as_percent_of_the_mean_size": 14.4, "mean_absolute_difference_in_changes_between_members_as_percent_of_their_mean_size": 28.5}, "LDA against r²SCAN+rVV10": {"on_each_member's_sign": {"agree": 3, "disagree": 0}, "on_each_pair's_order": {"agree": 2, "disagree": 0, "too_close_to_tell": 1}, "mean_difference": -27.5, "mean_absolute_difference_as_percent_of_the_mean_size": 4.6, "mean_absolute_difference_in_changes_between_members_as_percent_of_their_mean_size": 68.0}, "one-shot HSE06 against r²SCAN+rVV10": {"on_each_member's_sign": {"agree": 3, "disagree": 0}, "on_each_pair's_order": {"agree": 2, "disagree": 1}, "mean_difference": -76.8, "mean_absolute_difference_as_percent_of_the_mean_size": 12.9, "mean_absolute_difference_in_changes_between_members_as_percent_of_their_mean_size": 72.5}, "HSE06 against r²SCAN+rVV10": {"on_each_member's_sign": {"agree": 3, "disagree": 0}, "on_each_pair's_order": {"agree": 2, "disagree": 1}, "mean_difference": -77.2, "mean_absolute_difference_as_percent_of_the_mean_size": 13.0, "mean_absolute_difference_in_changes_between_members_as_percent_of_their_mean_size": 73.1}}}, {"quantity": "the film's gap, in eV", "methods_and_checks": ["Single points, in VASP unless another code is named, on r²SCAN+rVV10 structures that the learned potential PET-MAD searched, at 0 K with static nuclei. One-shot HSE06 is HSE06's energy and levels on r²SCAN+rVV10's orbitals, without self-consistency. The crystals' ionisation energies in HSE06, one-shot or self-consistent, against 9 from photoemission on oxides and GaN: 7% off on average (our mark is 10%), and 3 are too large in size; the changes between them are 71% off (mark 50%), and 24 of 27 go the right way. This missed our marks. A search with twice the effort, from another seed, found a lower form, by over 0.02 J/m², in 0 of 40 bare films that keep their phase. The largest gain was 0.00 J/m², or 0% of their mean surface energy. The records give the forms so found, but a film with no such start may have missed as much. One-shot gaps are wider than self-consistent ones by 10% in TiO2, 32% in CeO2, and within 5% of them in our other compounds that had both."], "members": [{"member": "1×1", "note": "A film that we count as having left this phase is 0.33 J/m² lower in r²SCAN+rVV10. Any faces with which it leaves its phase are passed over, so its faces needn't be those that it has at other thicknesses.", "r²SCAN+rVV10": 4.08, "one-shot HSE06": 5.27, "HSE06": 5.17}, {"member": "1×2", "note": "A film that we count as having left this phase is 0.24 J/m² lower in r²SCAN+rVV10. Any faces with which it leaves its phase are passed over, so its faces needn't be those that it has at other thicknesses. It may be partway to the polar orthorhombic (Pca2₁) phase, whose crystal, turned and evenly strained, fits its middle better than its own does: the atoms are a root-mean-square 0.23 Å off, against 0.28. It lies on another cut of the crystal than the one that breaks the fewest bonds, on which it ended higher or left its phase. Like films may lie on either cut, and a difference between them can be mainly due to that. Though it passes our marks, it may lie between the polar and antipolar phases, so its energy and stress aren't counted as its faces' own.", "r²SCAN+rVV10": 4.12, "one-shot HSE06": 5.36, "HSE06": 5.24}, {"member": "2×1", "note": "It isn't the lowest form, as in the face's smallest cell a film that we count as having left this phase lies 0.21 J/m² lower in r²SCAN+rVV10.", "r²SCAN+rVV10": 4.02, "one-shot HSE06": 5.22, "HSE06": 5.1}], "agreement": {"margin": 0.05, "all methods": {"on_each_member's_sign": {"agree": 3, "disagree": 0}, "on_each_pair's_order": {"agree": 1, "disagree": 0, "too_close_to_tell": 2}}, "one-shot HSE06 against r²SCAN+rVV10": {"on_each_member's_sign": {"agree": 3, "disagree": 0}, "on_each_pair's_order": {"agree": 1, "disagree": 0, "too_close_to_tell": 2}, "mean_difference": 1.21, "mean_absolute_difference_as_percent_of_the_mean_size": 29.7, "mean_absolute_difference_in_changes_between_members_as_percent_of_their_mean_size": 50.0}, "HSE06 against r²SCAN+rVV10": {"on_each_member's_sign": {"agree": 3, "disagree": 0}, "on_each_pair's_order": {"agree": 2, "disagree": 0, "too_close_to_tell": 1}, "mean_difference": 1.1, "mean_absolute_difference_as_percent_of_the_mean_size": 26.9, "mean_absolute_difference_in_changes_between_members_as_percent_of_their_mean_size": 40.0}}}, {"quantity": "the crystal's ionisation energy through the film's faces, as their mean, in eV", "methods_and_checks": ["Single points, in VASP unless another code is named, on r²SCAN+rVV10 structures that the learned potential PET-MAD searched, at 0 K with static nuclei. One-shot HSE06 is HSE06's energy and levels on r²SCAN+rVV10's orbitals, without self-consistency. The crystals' ionisation energies in HSE06, one-shot or self-consistent, against 9 from photoemission on oxides and GaN: 7% off on average (our mark is 10%), and 3 are too large in size; the changes between them are 71% off (mark 50%), and 24 of 27 go the right way. This missed our marks. A search with twice the effort, from another seed, found a lower form, by over 0.02 J/m², in 0 of 40 bare films that keep their phase. The largest gain was 0.00 J/m², or 0% of their mean surface energy. The records give the forms so found, but a film with no such start may have missed as much. One-shot gaps are wider than self-consistent ones by 10% in TiO2, 32% in CeO2, and within 5% of them in our other compounds that had both."], "members": [{"member": "1×1", "note": "A film that we count as having left this phase is 0.33 J/m² lower in r²SCAN+rVV10. Any faces with which it leaves its phase are passed over, so its faces needn't be those that it has at other thicknesses.", "r²SCAN+rVV10": 7.77, "one-shot HSE06": 8.52, "HSE06": 8.53}, {"member": "1×2", "note": "A film that we count as having left this phase is 0.24 J/m² lower in r²SCAN+rVV10. Any faces with which it leaves its phase are passed over, so its faces needn't be those that it has at other thicknesses. It may be partway to the polar orthorhombic (Pca2₁) phase, whose crystal, turned and evenly strained, fits its middle better than its own does: the atoms are a root-mean-square 0.23 Å off, against 0.28. It lies on another cut of the crystal than the one that breaks the fewest bonds, on which it ended higher or left its phase. Like films may lie on either cut, and a difference between them can be mainly due to that. Though it passes our marks, it may lie between the polar and antipolar phases, so its energy and stress aren't counted as its faces' own."}, {"member": "2×1", "note": "It isn't the lowest form, as in the face's smallest cell a film that we count as having left this phase lies 0.21 J/m² lower in r²SCAN+rVV10.", "r²SCAN+rVV10": 8.22, "one-shot HSE06": 8.98, "HSE06": 8.99}], "agreement": {"margin": 0.05, "all methods": {"on_each_member's_sign": {"agree": 2, "disagree": 0}, "on_each_pair's_order": {"agree": 1, "disagree": 0}}, "one-shot HSE06 against r²SCAN+rVV10": {"on_each_member's_sign": {"agree": 2, "disagree": 0}, "on_each_pair's_order": {"agree": 1, "disagree": 0}, "mean_difference": 0.755, "mean_absolute_difference_as_percent_of_the_mean_size": 9.4, "mean_absolute_difference_in_changes_between_members_as_percent_of_their_mean_size": 2.2}, "HSE06 against r²SCAN+rVV10": {"on_each_member's_sign": {"agree": 2, "disagree": 0}, "on_each_pair's_order": {"agree": 1, "disagree": 0}, "mean_difference": 0.765, "mean_absolute_difference_as_percent_of_the_mean_size": 9.6, "mean_absolute_difference_in_changes_between_members_as_percent_of_their_mean_size": 2.2}}}, {"quantity": "the mean surface stress, in N/m", "methods_and_checks": ["Single points, in VASP unless another code is named, on r²SCAN+rVV10 structures that the learned potential PET-MAD searched, at 0 K with static nuclei. One-shot HSE06 is HSE06's energy and levels on r²SCAN+rVV10's orbitals, without self-consistency. It hasn't been checked against measurements. A search with twice the effort, from another seed, found a lower form, by over 0.02 J/m², in 0 of 40 bare films that keep their phase. The largest gain was 0.00 J/m², or 0% of their mean surface energy. The records give the forms so found, but a film with no such start may have missed as much."], "members": [{"member": "1×1", "note": "A film that we count as having left this phase is 0.33 J/m² lower in r²SCAN+rVV10. Any faces with which it leaves its phase are passed over, so its faces needn't be those that it has at other thicknesses.", "r²SCAN+rVV10": -0.86}, {"member": "1×2", "note": "A film that we count as having left this phase is 0.24 J/m² lower in r²SCAN+rVV10. Any faces with which it leaves its phase are passed over, so its faces needn't be those that it has at other thicknesses. It may be partway to the polar orthorhombic (Pca2₁) phase, whose crystal, turned and evenly strained, fits its middle better than its own does: the atoms are a root-mean-square 0.23 Å off, against 0.28. It lies on another cut of the crystal than the one that breaks the fewest bonds, on which it ended higher or left its phase. Like films may lie on either cut, and a difference between them can be mainly due to that. Though it passes our marks, it may lie between the polar and antipolar phases, so its energy and stress aren't counted as its faces' own."}, {"member": "2×1", "note": "It isn't the lowest form, as in the face's smallest cell a film that we count as having left this phase lies 0.21 J/m² lower in r²SCAN+rVV10.", "r²SCAN+rVV10": 1.16}]}]}